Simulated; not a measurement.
{"formula": "Ca2Mg3Au4", "space_group": "P2_1/c", "property": "orbital make-up of the electronic states", "method": {"name": "r²SCAN, with Löwdin's projections of the states", "program": "our DFT code", "known_error": "In our tests on 61 crystals, our DFT code and VASP agreed within 0.05 eV on a centre and 1 point on a share nine times in ten, but another choice of orbitals often changes a share by 10 to 60% of itself, and typically moves a centre by 0.1 eV, or by 0.3 for an early metal's d and 0.7 for a metal's p."}, "notes": ["Our DFT code projects the states on free atoms' orbitals, made orthogonal by Löwdin's method, and our own script averages over energy, so counts and shares are approximate.", "A shell's centre is the mean energy of the middle 80% of its filled states, over all its element's atoms, and its marks are the means around their 10% and 90% points. Its count includes its share of the bonds, so a formally empty shell has one too.", "Energies are from the Fermi level, and states are counted down to −12 eV. A shell may have gaps between its marks, so its centre is a mean and needn't be a level. Weight in a distant band can pull a mark far out, and the centre too.", "Densities of states are of both spins, and are converged to about 5%, except beside narrow peaks and in dips. Those at the Fermi level are averaged over about 0.1 eV, so beside a steep edge they take in its tail.", "The empty d shell of Ca is projected on for the shares, and not for the counts.", "The d shell of Ca is wide enough to take in part of the neighbours' states, so its weight at the Fermi level can be too high.", "These states are calculated without spin–orbit coupling, which would split Au 5d."], "caution": "Some of these results are doubtful; see the notes after them.", "values": {"filled_shells": {"Au 5d": {"electrons_per_atom": 9.8, "centre_eV": -4.93, "lower_mark_eV": -5.7, "upper_mark_eV": -4.2}}, "states_at_the_fermi_level_per_eV_per_atom": 0.39, "mean_states_per_eV_per_atom_in_ranges_from_the_fermi_level": {"−1.5 to 0 eV": 0.31, "−0.3 to 0 eV": 0.35, "0 to 0.3 eV": 0.42, "0 to 1.5 eV": 0.44}, "shares_at_the_fermi_level_percent": {"Ca 3d": 23, "Au 5d": 5, "the rest": 72}, "states_at_the_fermi_level_per_eV_per_atom_of_its_element": {"Ca 3d": 0.4, "Au 5d": 0.04}}, "structure": {"cell": {"a": 7.438, "b": 7.438, "c": 7.446, "beta": 110.24}, "sites": [["Ca", "4e", 0.3114, 0.1723, 0.4437], ["Mg", "2a", 0, 0, 0], ["Mg", "4e", 0.2485, 0.663, 0.2521], ["Au", "4e", 0.0012, 0.6355, 0.8653], ["Au", "4e", 0.416, 0.5455, 0.6441]], "relaxed_in": "r²SCAN", "starting_structure": "a calculated one from the Alexandria database"}, "ground_state": {"method": "r²SCAN", "program": "our DFT code", "energy_above_hull_meV_per_atom": 0, "magnetic_order": "none"}, "notes_on_the_results": {"notes": ["Within 1.5 eV of the Fermi level the density of states, per eV and atom and averaged over about 0.1 eV, is highest (0.50) at the upper end of that range. Within 1.5 eV of the Fermi level it is lowest (0.26) at the lower end of that range.", "The rest of the states lies in shells that aren't named, such as most elements' outer s, or in no orbital, as between the atoms. At the Fermi level it is so large that the named shells are a poor description. Most metals' empty p shells aren't projected on, so their neighbours' counts and shares take in part of that weight."]}, "run_times": {"this_property": ["Our DFT code, r²SCAN single point with density of states, 2 runs (18 atoms, 5×5×5 k-mesh, 900-point k-mesh for the density of states): 81 to 84 s each on 16 vCPUs (AMD EPYC).", "Of these, the runs added for the analysis of the shells (methods run: r²SCAN) used 22 vCPU-minutes.", "Of these, the runs added for the analysis of the Fermi level (methods run: r²SCAN) used 22 vCPU-minutes.", "A calculation may also rest on runs that weren't added for it."]}}